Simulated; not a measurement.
{"formula": "Ta1.5Ti0.5GaC", "space_group": "P6_3/mmc", "property": "random alloy", "of": {"alloy": "(Ta1-xTix)2GaC", "x": 0.25}, "method": {"name": "r²SCAN on a special quasirandom cell of 56 atoms, at 0 K and without the entropy of mixing", "program": "The DFT code, and icet 4.0 for the arrangement", "known_error": "We have no test on such alloys, and in our tests on eight alloys of two metals, the mixing energy missed the measured or fitted one by 17 meV per atom on average, and by 48 in Cu–Au."}, "notes": ["Neither end member was found to have moments, and the cell was calculated without spin.", "The distances are means over each shared site's 3 nearest atoms."], "values": {"mixing_energy_meV_per_atom": -31.4, "interaction_parameter_eV_per_shared_site": -0.335, "formation_energy_eV_per_atom": -0.677, "density_g_per_cm3": 11.19, "volume_Å3_per_atom": 13.99, "volume_above_vegards_law_percent": -0.2, "mean_nearest_neighbour_distances_Å": {"Ta–C": 2.17, "Ti–C": 2.13}}, "structure": {"cell": {"a": 3.09, "c": 13.538}, "sites": [[{"Ta": 0.75, "Ti": 0.25}, "4f", "1/3", "2/3", 0.5899], ["Ga", "2c", "1/3", "2/3", 0.25], ["C", "2a", 0, 0, 0]], "relaxed_in": "r²SCAN", "starting_structure": "one between the relaxed Ta2GaC and Ti2GaC, both begun in the structure of Ta2GaC, which is a calculated one from the Materials Project"}, "ground_state": {"method": "r²SCAN", "program": "dft", "energy_above_hull_meV_per_atom": 5}, "notes_on_the_results": {"notes": ["Among measured and predicted phases the hull is of TiTa3Ga2C2 (Pmc2_1), and lies 36 meV per atom below the end members in this structure, from which the mixing energy is taken.", "The mixing energy takes the end members on the cell's own k-points, and would be −32.0 meV per atom with them on their usual meshes. In our tests on small cells of metals, the k-points left errors of up to 4 meV per atom in the mixing energy.", "The structure is the supercell's average, in Ta2GaC's symmetry, and the atoms lie up to 0.06 Å from its sites. A learned potential took the relaxation's first steps, and DFT finished it.", "The formation energy is relative to bcc Ta, ω-Ti (lower in r²SCAN than its usual form), α-Ga and graphite.", "The crystal lies 5 meV per atom above another structure of this formula, one from our own calculations in space group Pmc2_1. That structure has a formation energy of −0.683 eV per atom and 14.0 Å³ per atom, and is listed with 16 atoms in its primitive cell. On its own mesh of k-points, that structure's gap is zero in r²SCAN."]}, "run_times": {"this_property": ["r²SCAN single point, 12 runs (8 atoms): from 5 s (363 k-points, light settings) to 36 s (840 k-points) on 4 vCPUs, summing to 3.0 min.", "r²SCAN single point (56 atoms, 120 k-points): 3.3 min on 16 vCPUs (AMD EPYC).", "r²SCAN relaxation, 2 runs (8 atoms, 432 k-points, 6 steps): 11 to 13 s each on 4 vCPUs.", "r²SCAN relaxation (56 atoms, 60 k-points, 4 steps): 2.1 min on 16 vCPUs (AMD EPYC).", "r²SCAN single point with band energies, 2 runs (8 atoms, 507 k-points, bands at 164 k-points): 15 to 24 s each on 4 vCPUs.", "r²SCAN single point with density of states (8 atoms, 300 k-points, 2,400-point k-mesh for the density of states): 9 s on 4 vCPUs (Intel Xeon 6975P-C).", "r²SCAN+SOC single point with density of states (8 atoms, 300 k-points, 2,400-point k-mesh for the density of states): 32 s on 4 vCPUs (AMD EPYC).", "The learned potential PET-MAD, first guess at the structure, which DFT may not use (8 atoms): 12 s on 4 vCPUs (AMD EPYC).", "The learned potential PET-MAD, relaxations of the shaken end members, with the choice of their supercell (56 atoms): 28 s on 4 vCPUs (AMD EPYC).", "icet and the learned potential PET-MAD, search for a special quasirandom structure, and its relaxation to start DFT from (56 atoms): 35 s on 4 vCPUs (AMD EPYC).", "Together these used 1.8 vCPU-hours.", "Of these, the runs added for a random alloy's supercell (methods run: r²SCAN, a learned potential) used 1.8 vCPU-hours.", "A calculation may also rest on runs that weren't added for it.", "Its runs, timed or not, include those on its pure end members."]}}